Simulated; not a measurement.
{"formula": "Mg5In4", "space_group": "I4/mmm", "property": "plasma frequency and Fermi velocity", "method": {"name": "r²SCAN", "program": "The DFT code and BoltzTraP2 26.3.1", "known_error": "In our tests on 28 metals, its plasma frequencies missed the measured ones by 13% in the median and were mostly too high, most of all in the magnets Fe and FeSn, at 1.7 and 2.6 times the measured."}, "notes": ["BoltzTraP2 interpolated the bands from 1595 irreducible k-points. The sums over the Fermi surface are at 300 K, without spin–orbit coupling. The plasma frequency is Drude's, unscreened. All electrons are taken to have one mean free path λ, which isn't calculated. Correlations that make electrons heavier are left out."], "structure": {"cell": {"a": 9.682, "c": 4.431}, "sites": [["Mg", "2a", 0, 0, 0], ["Mg", "8i", 0.3322, 0, 0], ["In", "8h", 0.3328, 0.3328, 0]], "relaxed_in": "r²SCAN", "starting_structure": "a calculated one from the Alexandria database"}, "values": {"plasma_frequency_eV": 7.44, "rms_fermi_velocity_1e5_m_per_s": 11.1, "resistivity_times_mean_free_path_1e-16_ohm_m2": 10.5, "lowest_plasma_frequency_eV": 7.42, "highest_plasma_frequency_eV": 7.45, "resistivity_times_mean_free_path_along_best_axis_1e-16_ohm_m2": 10.1, "resistivity_times_mean_free_path_along_worst_axis_1e-16_ohm_m2": 10.6}, "ground_state": {"method": "r²SCAN", "program": "dft", "energy_above_hull_meV_per_atom": 41, "magnetic_order": "none"}, "notes_on_the_results": {"notes": ["The plasma frequency is 7.45 eV in the ab plane and 7.42 along c, with a root mean square of 7.44. On their own k-mesh, these sums have 0.40 states per eV and atom at the Fermi level.", "The resistivity times λ is 10.6 × 10⁻¹⁶ Ω m² in the ab plane and 10.1 along c, with a harmonic mean of 10.5."]}, "run_times": {"this_property": ["r²SCAN single point with band energies (9 atoms, 192 k-points, bands at 48 k-points): 8 s on 4 vCPUs (AMD EPYC).", "r²SCAN single point with band energies, 8 runs (9 atoms, 192 k-points): from 5 s (bands at 110 k-points) to 31 s (bands at 1,595 k-points) on 16 vCPUs, summing to 99 s.", "BoltzTraP2, band interpolation and Boltzmann transport, 5 runs (9 atoms, 6 bands): from 14 s (110 irreducible k-points) to 27 s (1,595 irreducible k-points) on 4 vCPUs (AMD EPYC), summing to 86 s.", "Together these used 33 vCPU-minutes."]}}